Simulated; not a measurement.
{"formula": "CaTiIr2Ga", "space_group": "I-4m2", "property": "orbital make-up of the electronic states", "method": {"name": "r²SCAN, with Löwdin's projections of the states", "program": "our DFT code", "known_error": "In our tests on 61 crystals, our DFT code and VASP agreed within 0.05 eV on a centre and 1 point on a share nine times in ten, but another choice of orbitals often changes a share by 10 to 60% of itself, and typically moves a centre by 0.1 eV, or by 0.3 for an early metal's d and 0.7 for a metal's p."}, "notes": ["Our DFT code projects the states on free atoms' orbitals, made orthogonal by Löwdin's method, and our own script averages over energy, so counts and shares are approximate.", "A shell's centre is the mean energy of the middle 80% of its filled states, over all its element's atoms, and its marks are the means around their 10% and 90% points. Its count includes its share of the bonds, so a formally empty shell has one too.", "Energies are from the Fermi level, and states are counted down to −12 eV, or −17 for Ti 3d, Ga 4s and Ga 4p. A shell may have gaps between its marks, so its centre is a mean and needn't be a level. Weight in a distant band can pull a mark far out, and the centre too.", "Densities of states are of both spins, and are converged to about 5%, except beside narrow peaks and in dips. Those at the Fermi level are averaged over about 0.1 eV, so beside a steep edge they take in its tail.", "The rest of the states lies in shells that aren't named, such as most elements' outer s, or in no orbital, as between the atoms. Most metals' empty p shells aren't projected on, so their neighbours' counts and shares take in part of that weight.", "The empty d shell of Ca is projected on for the shares, and not for the counts.", "The d shell of Ca is wide enough to take in part of the neighbours' states, so its weight at the Fermi level can be too high.", "These states are calculated without spin–orbit coupling, which would split Ir 5d."], "values": {"filled_shells": {"Ti 3d": {"electrons_per_atom": 2.8, "centre_eV": -2.34, "lower_mark_eV": -4.5, "upper_mark_eV": -0.3}, "Ir 5d": {"electrons_per_atom": 8.2, "centre_eV": -2.94, "lower_mark_eV": -4.4, "upper_mark_eV": -1.6}, "Ga 4s": {"electrons_per_atom": 1.3, "centre_eV": -7.19, "lower_mark_eV": -8.6, "upper_mark_eV": -2.3}, "Ga 4p": {"electrons_per_atom": 2.4, "centre_eV": -3.6, "lower_mark_eV": -5.5, "upper_mark_eV": -1.1}}, "states_at_the_fermi_level_per_eV_per_atom": 0.5, "mean_states_per_eV_per_atom_in_ranges_from_the_fermi_level": {"−1.5 to 0 eV": 0.43, "−0.3 to 0 eV": 0.5, "0 to 0.3 eV": 0.57, "0 to 1.5 eV": 0.65}, "shares_at_the_fermi_level_percent": {"Ti 3d": 33, "Ir 5d": 23, "Ca 3d": 9, "Ga 4p": 9, "Ga 4s": 4, "the rest": 22}, "states_at_the_fermi_level_per_eV_per_atom_of_its_element": {"Ca 3d": 0.22, "Ti 3d": 0.84, "Ir 5d": 0.29, "Ga 4s": 0.097, "Ga 4p": 0.22}}, "structure": {"cell": {"a": 4.085, "c": 11.143}, "sites": [["Ca", "2a", 0, 0, 0], ["Ti", "2c", 0, 0.5, 0.25], ["Ir", "4e", 0, 0, 0.3858], ["Ga", "2d", 0, 0.5, 0.75]], "relaxed_in": "r²SCAN", "starting_structure": "a calculated one from the Alexandria database"}, "ground_state": {"method": "r²SCAN", "program": "our DFT code", "energy_above_hull_meV_per_atom": 52, "magnetic_order": "none"}, "notes_on_the_results": {"notes": ["Within 1.5 eV of the Fermi level the density of states, per eV and atom and averaged over about 0.1 eV, is highest (1.01) at +0.65 eV. It stays above half of that from +0.12 to +1.28 eV. Within 1.5 eV of the Fermi level it is lowest (0.30) at −0.45 eV."]}, "run_times": {"this_property": ["Our DFT code, r²SCAN single point with density of states, 2 runs (5 atoms, 9×9×9 k-mesh, 17×17×17 k-mesh for the density of states): 61 s each on 4 vCPUs (AMD EPYC).", "Of these, the runs added for the analysis of the shells (methods run: r²SCAN) used 4.1 vCPU-minutes.", "Of these, the runs added for the analysis of the Fermi level (methods run: r²SCAN) used 4.1 vCPU-minutes.", "A calculation may also rest on runs that weren't added for it."]}}